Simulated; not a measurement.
{"formula": "HfZrO4", "space_group": "P-1", "property": "a dopant's or impurity's charge states, levels and formation energy", "of": {"defect": "Sc on Zr's site"}, "series": ["Guests on Zr's site in HfZrO4 (P-1)", "Sc on Zr's site in different crystals"], "results": {"r²SCAN": {"method": {"name": "r²SCAN supercell at one k-point, searched from several starting structures in PBEsol, corrected for its size, and set against HSE06's band edges, with the energies of the states that are stable or nearly so from a larger supercell of 144 atoms", "program": "VASP 6.6.1 for the supercells and the alignment of the band edges, and our DFT code for the host's permittivities, gap in HSE06 and competing phases, with our own scripts for the search, the relaxations and the size correction", "known_error": "As it's run here, 23 levels of single acceptors were 0.20 eV from measured ones on average, or 48% of their mean depth, and mostly too deep. It gave no value for 1 more, which may be the harder ones. The tests of the method as it's run here weren't blind: the calculation, and our rules for which values count, were refined after results on those cases had been seen, though nothing was fitted to them. With earlier builds and no larger supercell, a blind test missed our pass mark on 15 acceptors, whose depths were 0.20 eV from measured ones on average (75% of the mean depth), and mostly too large. Localised holes have come out as much as 0.8 eV too deep, which for Zn in Ga₂O₃ was 108% of the measured depth. Formation energies were checked only for 8 interstitial 3d metals in Si, and were 0.43 eV (16%) from measured ones on average, and mostly too low.", "formation_energies": "They are VASP's, all lowered by 0.05 eV, which is our DFT code's difference from it on single points at a charge of −1, each with its own elements. That is because VASP's PAW files here are lighter."}, "values": {"host_band_gap_in_HSE06_eV": 5.38, "stable_charges": [1, 0, -1], "transition_levels": [{"charges": "+1/0", "rests_on": "the carrier's orbital in the distorted cell without it, which avoids self-interaction", "above_valence_band_eV": 0.81, "below_conduction_band_eV": 4.57}, {"charges": "0/-1", "rests_on": "the carrier's orbital in the distorted cell without it, which avoids self-interaction", "above_valence_band_eV": 0.84, "below_conduction_band_eV": 4.54, "kind": "hole localised at the defect"}], "formation_energy_with_fermi_level_at_valence_band_top_eV": {"+1": 0.87, "0": 1.68, "-1": 2.52}, "formation_energy_with_fermi_level_in_mid_gap_eV": -0.17, "growth_for_these_energies": {"favours_the_defect": "most", "chemical_potentials_from_elements_at_0_K_eV": {"Sc": -8.01, "Zr": -9.04}, "in_equilibrium_with": ["O₂ gas at 1000 K and 1 bar", "solid ZrO₂ from the Materials Project", "solid Sc₂O₃ from the Materials Project"]}, "unpaired_electrons": {"+1": 0, "0": 1, "-1": 0}, "capture_of_a_carrier": {"charge_before": 0, "captures": "electron", "zero_phonon_line_eV": 4.54, "relaxation_energy_eV": 1.07, "mean_phonon_energy_meV": 51, "huang_rhys_factor": 20.9, "classical_barrier_to_nonradiative_capture_eV": 2.83, "emission_peak_if_radiative_eV": 3.47, "emission_width_at_300_K_eV": 0.63}}, "bader_charges": {"method": "Bader's partition of r²SCAN's density in our DFT code, on VASP's structures and spins, in units of e. They are usually much smaller than formal charges.", "by_the_cell's_charge": {"+1": {"guest": 2.12, "atom_that_it_replaces": 2.69, "nearest_neighbours": [{"element": "O", "count": 7, "mean_charge": -1.19, "in_the_perfect_crystal": -1.36}]}, "−1": {"guest": 2.13, "atom_that_it_replaces": 2.69, "nearest_neighbours": [{"element": "O", "count": 7, "mean_charge": -1.36, "in_the_perfect_crystal": -1.36}]}}}, "second_code": {"method": "Our DFT code repeated the stable states in r²SCAN as single points on VASP's structures and spins, with its own PAW files and its own energies of the elements. It then searched each for a lower electronic state, with the spin free and the atoms held. The structures, the band edges, any change in a larger supercell and any hydrogen-like estimate are taken from the first calculation, so those aren't checked. For a localised carrier only the closed shell at its structure was repeated, since its energy is taken from that.", "levels_above_valence_band": {"(+1/0)": {"VASP_eV": 0.81, "dft_eV": 0.87, "difference_as_percent_of_the_gap": 1.2}, "(0/−1)": {"VASP_eV": 0.84, "dft_eV": 0.84, "difference_as_percent_of_the_gap": 0.0}}, "formation_energy_from_the_elements_in_mid_gap": {"VASP_eV": 0.92, "dft_eV": 0.86, "difference_as_percent": -5.8}, "search_by_charge": {"+1": "It found no state more than 0.05 eV lower.", "−1": "It found no state more than 0.05 eV lower."}}}, "HSE06": {"method": {"name": "HSE06 supercell at one k-point, with the atoms relaxed from where r²SCAN left them after a search in PBEsol, and also from where the other hybrid did, and corrected for its size, with r²SCAN's changes of energy in a larger supercell of 144 atoms", "program": "Our DFT code, after the semilocal runs in VASP 6.6.1, with our own scripts for the search, the relaxations and the size correction", "known_error": "As it's run here, 22 levels of single acceptors were 0.12 eV from measured ones on average, or 29% of their mean depth. It gave no value for 2 more, which may be the harder ones. The tests of the method as it's run here weren't blind: the calculation, and our rules for which values count, were refined after results on those cases had been seen, though nothing was fitted to them. It usually binds a localised hole less deeply than the study in r²SCAN does."}, "values": {"host_band_gap_eV": 5.45, "stable_charges": [2, 1, -1], "transition_levels": [{"charges": "+2/+1", "above_valence_band_eV": 0.39, "below_conduction_band_eV": 5.06}, {"charges": "+1/-1", "above_valence_band_eV": 0.98, "below_conduction_band_eV": 4.47}]}}, "DD-RSH-CAM": {"method": {"name": "DD-RSH-CAM supercell at one k-point, with the atoms relaxed from where r²SCAN left them after a search in PBEsol, and also from where the other hybrid did, and corrected for its size, with r²SCAN's changes of energy in a larger supercell of 144 atoms", "program": "Our DFT code, after the semilocal runs in VASP 6.6.1, with our own scripts for the search, the relaxations and the size correction", "known_error": "As it's run here, 20 levels of single acceptors were 0.53 eV from measured ones on average, or 122% of their mean depth, and mostly too deep. We count that as a miss. It gave no value for 4 more, which may be the harder ones. The tests of the method as it's run here weren't blind: the calculation, and our rules for which values count, were refined after results on those cases had been seen, though nothing was fitted to them. Localised holes have come out over 1 eV too deep, which for Li in MgO is over 150% of the measured depth."}, "values": {"host_band_gap_eV": 6.53, "stable_charges": [2, 1, -1], "further_charges_may_be_stable": true, "transition_levels": [{"charges": "+2/+1", "above_valence_band_eV": 1.08, "below_conduction_band_eV": 5.45}, {"charges": "+1/-1", "above_valence_band_eV": 1.69, "below_conduction_band_eV": 4.84}]}}}, "agreement": "The functionals r²SCAN, HSE06 and DD-RSH-CAM agree that this defect can turn positive (a donor level) or negative (an acceptor level), but not on its charges: in r²SCAN it is stable at a charge of +1, 0 and −1; in HSE06 and DD-RSH-CAM at +2, +1 and −1. A level counts here however deep it is, and needn't dope the crystal. Further charges may be stable in DD-RSH-CAM. Of the levels that can be compared, (+2/+1) differs most: HSE06 and DD-RSH-CAM put it 7% and 17% of the way up their gaps, and differ by 10% of the gap. These results aren't independent: the hybrids start from r²SCAN's structures and spins, or from each other's, and try no other charge, and r²SCAN takes HSE06's band edges.", "formation_energy_from_the_elements_in_mid_gap": {"about": "The guest comes from its element at 0 K, and any atom that it replaces returns to its own, so no compound limits their chemical potentials. The Fermi level is in the middle of HSE06's gap, and each method has its own lowest charge there. The elements have r²SCAN's structures and magnetic orders in each method, but for weak moments and moves worth under 0.05 eV, and any change that r²SCAN found in a larger supercell is added in each. Unless it's noted otherwise, the r²SCAN and rev-vdW-DF2 values are VASP's, shifted by our DFT code's difference from it on single points in r²SCAN. The HSE06 value comes from the same code and supercells as its levels, with no dispersion forces. The rev-vdW-DF2 value comes from single points in VASP on r²SCAN's structures and spins, at each charge within 0.5 eV of the lowest in r²SCAN. HSE06's and rev-vdW-DF2's formation energies haven't been checked against measurements. HSE06's value rests on elemental Sc and Zr, and a hybrid is poorly suited to a metal with partly filled d bands.", "r²SCAN": {"program": "VASP, shifted towards our DFT code", "charge": -1, "energy_eV": 0.86}, "HSE06": {"program": "our DFT code", "charge": -1, "energy_eV": 0.82, "by_charge_with_fermi_level_at_valence_band_top_eV": {"+2": 1.2, "+1": 1.59, "−1": 3.55}}, "rev-vdW-DF2": {"program": "VASP, shifted towards our DFT code", "charge": -1, "energy_eV": 0.69}, "agreement": {"on_the_sign": "they agree", "spread_eV": 0.17, "spread_as_percent_of_the_mean_size": 22}}, "explaining_quantities": {"about": "These are for the first supercell, and the charges that came out stable, except those whose energy is only an estimate. Each functional relaxes from the last one's structure, and stops once it's predicted to gain under 8 meV more (16 in r²SCAN, after its first step), so distances may be a few hundredths of an Å off its own minimum, or still the last one's. One k-point can split bonds that should be equal, by as much as 6% for a soft centre in a narrow gap, and so a splitting of that size doesn't show a real distortion. A guest's move off its site may be false too. Orbitals are Kohn–Sham ones at the supercell's one k-point, which misses the band edges, and count from that functional's own valence-band top with no correction for the cell's charge, so they aren't transition levels. The nearest atoms needn't all be bonded.", "host_band_edges_on_r²SCAN's_structure_with_the_mean_potentials_aligned": {"r²SCAN": {"valence_band_top_eV": 0.0, "conduction_band_bottom_eV": 4.29}, "HSE06": {"valence_band_top_eV": -0.7, "conduction_band_bottom_eV": 4.68}}, "host_static_permittivity_in_r²SCAN_principal_values": [15.5, 19.6, 21.4], "r²SCAN": {"moments_and_shares": "within VASP's atomic spheres", "nearest_atoms_of_the_replaced_atom_Å": {"O": [2.06, 2.07, 2.15, 2.16, 2.18, 2.26, 2.27]}, "by_charge": {"+1": {"no_atom_moved_in_this_functional": true, "nearest_atoms_Å": {"O": [2.07, 2.09, 2.12, 2.13, 2.21, 2.23, 2.26]}, "guest_off_its_site_Å": 0.2, "largest_move_of_a_host_atom_Å": 0.88, "the_cell's_moment_μB": 0, "highest_filled_orbital": {"eV": -0.02, "percent_on_the_guest": 0}, "lowest_empty_orbital": {"eV": 3.58, "percent_on_the_guest": 1}}, "0": {"nearest_atoms_Å": {"O": [2.05, 2.15, 2.15, 2.17, 2.2, 2.2, 2.35]}, "guest_off_its_site_Å": 0.14, "largest_move_of_a_host_atom_Å": 0.1, "percent_of_the_trapped_carrier_on_the_guest": 1}, "-1": {"no_atom_moved_in_this_functional": true, "nearest_atoms_Å": {"O": [2.07, 2.07, 2.15, 2.19, 2.22, 2.29, 2.32]}, "guest_off_its_site_Å": 0.03, "largest_move_of_a_host_atom_Å": 0.04, "the_cell's_moment_μB": 0, "highest_filled_orbital": {"eV": 0.0, "percent_on_the_guest": 0}, "lowest_empty_orbital": {"eV": 4.52, "percent_on_the_guest": 0}}}}, "HSE06": {"moments_and_shares": "Hirshfeld's and Voronoi's, in our DFT code", "nearest_atoms_of_the_replaced_atom_Å": {"O": [2.05, 2.06, 2.14, 2.16, 2.17, 2.26, 2.27]}, "by_charge": {"+2": {"nearest_atoms_Å": {"O": [2.01, 2.05, 2.07, 2.18, 2.19, 2.29, 2.45]}, "guest_off_its_site_Å": 0.29, "largest_move_of_a_host_atom_Å": 1.01, "the_cell's_moment_μB": 1, "moment_on_the_guest_μB": 0.01, "highest_filled_orbital": {"eV": -0.09, "percent_on_the_guest": 0}, "lowest_empty_orbital": {"eV": 1.75, "percent_on_the_guest": 3}}, "+1": {"nearest_atoms_Å": {"O": [2.06, 2.08, 2.1, 2.13, 2.2, 2.23, 2.24]}, "guest_off_its_site_Å": 0.21, "largest_move_of_a_host_atom_Å": 0.89, "the_cell's_moment_μB": 0, "highest_filled_orbital": {"eV": -0.01, "percent_on_the_guest": 0}, "lowest_empty_orbital": {"eV": 5.31, "percent_on_the_guest": 1}}, "-1": {"nearest_atoms_Å": {"O": [2.06, 2.07, 2.14, 2.19, 2.21, 2.29, 2.33]}, "guest_off_its_site_Å": 0.02, "largest_move_of_a_host_atom_Å": 0.04, "the_cell's_moment_μB": 0, "highest_filled_orbital": {"eV": -0.01, "percent_on_the_guest": 0}, "lowest_empty_orbital": {"eV": 5.7, "percent_on_the_guest": 0}}}}, "DD-RSH-CAM": {"moments_and_shares": "Hirshfeld's and Voronoi's, in our DFT code", "nearest_atoms_of_the_replaced_atom_Å": {"O": [2.05, 2.06, 2.13, 2.15, 2.16, 2.26, 2.28]}, "by_charge": {"+3": {"is_settled": false, "nearest_atoms_Å": {"O": [2.03, 2.1, 2.12, 2.13, 2.15, 2.19, 2.23]}, "guest_off_its_site_Å": 0.35, "largest_move_of_a_host_atom_Å": 1.2, "the_cell's_moment_μB": 0, "highest_filled_orbital": {"eV": -0.11, "percent_on_the_guest": 0}, "lowest_empty_orbital": {"eV": 5.8, "percent_on_the_guest": 2}}, "+2": {"nearest_atoms_Å": {"O": [2.0, 2.05, 2.06, 2.17, 2.19, 2.3, 2.48]}, "guest_off_its_site_Å": 0.33, "largest_move_of_a_host_atom_Å": 1.03, "the_cell's_moment_μB": 1, "moment_on_the_guest_μB": 0.01, "highest_filled_orbital": {"eV": -0.09, "percent_on_the_guest": 0}, "lowest_empty_orbital": {"eV": 3.21, "percent_on_the_guest": 4}}, "+1": {"nearest_atoms_Å": {"O": [2.06, 2.08, 2.09, 2.13, 2.19, 2.24, 2.25]}, "guest_off_its_site_Å": 0.22, "largest_move_of_a_host_atom_Å": 0.9, "the_cell's_moment_μB": 0, "highest_filled_orbital": {"eV": -0.02, "percent_on_the_guest": 0}, "lowest_empty_orbital": {"eV": 6.5, "percent_on_the_guest": 1}}, "-1": {"nearest_atoms_Å": {"O": [2.06, 2.07, 2.13, 2.19, 2.19, 2.31, 2.33]}, "guest_off_its_site_Å": 0.03, "largest_move_of_a_host_atom_Å": 0.05, "the_cell's_moment_μB": 0, "highest_filled_orbital": {"eV": -0.02, "percent_on_the_guest": 0}, "lowest_empty_orbital": {"eV": 6.79, "percent_on_the_guest": 0}}}}}, "structure": {"host": {"relaxed_in": "r²SCAN", "relaxed_by": "our DFT code", "cell": {"a": 5.133, "b": 5.204, "c": 5.312, "alpha": 89.89, "beta": 80.57, "gamma": 89.85}, "sites": [["Hf", "2i", 0.2229, 0.4587, 0.2084], ["Zr", "2i", 0.2246, 0.0427, 0.7095], ["O", "2i", 0.0505, 0.7554, 0.9784], ["O", "2i", 0.052, 0.7403, 0.4782], ["O", "2i", 0.4289, 0.167, 0.3435], ["O", "2i", 0.4318, 0.3345, 0.8447]], "starting_structure": "an ordered model of a disordered alloy, made by putting other elements into a structure from the Materials Project or the Crystallography Open Database and relaxing it with the learned potential PET-OMat"}, "defect_in_r²SCAN": {"supercell_vectors_Å": [[-6.006, 5.199, -5.218], [-6.042, -5.209, -5.214], [-3.35, 0.023, 10.493]], "the_16_nearest_atoms_from_the_guest_by_charge_Å": {"+1": [["O", -0.59, -1.38, 1.43], ["O", 1.84, -0.94, -0.31], ["O", 1.22, 1.72, -0.17], ["O", -1.02, -1.41, -1.24], ["O", -1.48, 1.27, -1.04], ["O", -0.87, 1.25, 1.64], ["O", 1.11, 1.19, -1.58], ["Hf", -2.14, -2.45, 0.43], ["Zr", 2.64, -0.31, -2.16], ["Zr", -2.61, -0.3, -2.23], ["Hf", -2.06, 2.74, 0.42], ["Zr", -1.66, -0.27, 3.05], ["O", -3.35, -1.0, -0.35], ["Hf", -0.42, 2.4, -2.6], ["O", 1.31, -1.67, -2.94], ["Hf", 0.47, 2.4, 2.74]], "0": [["O", 1.79, -0.98, -0.2], ["O", -0.63, -1.42, 1.48], ["O", 0.79, 0.78, -1.84], ["O", -1.06, -1.5, -1.15], ["O", -1.56, 1.24, -0.93], ["O", 1.3, 1.59, 0.77], ["O", -1.06, 1.19, 1.72], ["Zr", 2.49, -0.33, -2.11], ["Hf", -2.18, -2.5, 0.5], ["Zr", -2.63, -0.33, -2.11], ["Hf", -0.4, 2.25, -2.54], ["Hf", -2.15, 2.67, 0.5], ["O", -3.36, -0.99, -0.2], ["Zr", -1.72, -0.33, 3.09], ["Hf", 0.47, 2.3, 2.71], ["O", 1.32, -1.86, -2.84]], "-1": [["O", 1.73, -1.1, -0.27], ["O", 1.17, 1.54, 0.74], ["O", 0.71, 0.66, -1.92], ["O", -0.69, -1.5, 1.45], ["O", -1.63, 1.15, -0.98], ["O", -1.13, -1.6, -1.2], ["O", -1.17, 1.09, 1.68], ["Zr", 2.41, -0.44, -2.16], ["Hf", -0.47, 2.15, -2.6], ["Hf", 0.43, 2.16, 2.61], ["Hf", -2.21, 2.57, 0.45], ["Hf", -2.23, -2.58, 0.46], ["Zr", -2.68, -0.43, -2.15], ["Zr", -1.79, -0.42, 3.05], ["O", -3.43, -1.09, -0.24], ["O", 1.24, -1.97, -2.9]]}}}, "notes": {"on all the methods": ["Charges from +3 to −1 were calculated, in a supercell of 72 atoms whose images lie 9.5 Å apart. There, at one mean-value k-point, away from Γ, VASP relaxed 78 defect structures with PBEsol, and then, with r²SCAN, the best at each charge that the defect held. A relaxation stops, often at its first step in the second functional, once it is predicted to gain under 4 meV more in the first or 8 meV in the second (16 after its first step), and that gain is counted. One that runs out of steps may have up to 50 meV left. The size correction (after Kumagai and Oba) uses a static permittivity of 16 to 21 by axis. Of the structures in PBEsol, 28 began from random distortions, at charges of +2, +1 and −1, and 21 of these came to no usable end. Where PBEsol left other forms near the best there, the lowest few were relaxed in r²SCAN too. That stage found no clearly lower state that is counted.", "Only the nearest neighbours are listed, so longer bonds may be left out.", "Every value leaves out spin–orbit coupling, which in r²SCAN hardly changes the host's gap.", "The host was relaxed with its symmetry kept. On a coarser k-mesh that both codes took, VASP's gap with the supercell's PAW files differs from our DFT code's in HSE06 by −0.027 eV (−0.5%), and in DD-RSH-CAM by −0.047 eV (−0.7%). The conduction-band bottom is set by our DFT code's gap, so depths below it from VASP's cells would change by as much against VASP's own.", "DD-RSH-CAM's share of exact exchange comes from the electronic permittivity in r²SCAN, and wasn't made self-consistent. Fitted to the screening in the random-phase approximation on r²SCAN's bands, its inverse range is 1.49 Å⁻¹.", "The search can still miss a lower structure. In 91 settled defects of a random sample, twelve further random starting structures at each charge that they held lowered the least energy at some Fermi level by over 0.1 eV in 11, in r²SCAN's first supercell. The median of those falls was 0.4 eV (17% of the gap), and the largest 1.9 eV. Counting unstable charges too, 27 of 424 states fell by over 0.1 eV. This record's values include no such further random structures.", "To scale any error here, 0.1 eV is 1.9% of this crystal's gap in HSE06. The tests and other runs of ours that the methods' notes cite mostly used earlier builds of the programs."], "on r²SCAN": ["Aligned by the mean electrostatic potential, HSE06's valence-band top lies 0.70 eV below r²SCAN's, and its conduction-band bottom 0.39 eV above r²SCAN's, whose gap is 4.29 eV with the supercell's settings. Unless it is said below, a deep level stays put while those edges move, so its depth changes by that edge's shift.", "With r²SCAN, VASP also relaxed the states that are stable or nearly so in a larger supercell, of 144 atoms whose images lie 12.4 Å apart, and corrected them likewise. That changed their energies by +0.06 eV at +1, 0.00 eV at 0 with the hole trapped and +0.01 eV at −1. The results include those changes, while the structures and the relaxation that follows a capture are the first cell's. Any other charge takes the change of the nearest one that was repeated without a trapped carrier. Counting from the valence-band top, the first cell alone gave (+1/−1) at 0.85 eV.", "At the level (0/−1) the hole is localised on a single O (one with 2 Hf and 1 Sc neighbours). Its energy is taken from the orbital that it empties, in the distorted cell with that orbital filled, since r²SCAN would spread it out, and moves with the valence-band top from r²SCAN to HSE06.", "At a charge of −1, it has 7 O at 2.07 to 2.32 Å, where Zr had 7 O at 2.05 to 2.27 Å. At a charge of +1, it has 7 O at 2.07 to 2.26 Å, where Zr had 7 O at 2.05 to 2.27 Å, and one O atom has moved 0.9 Å off its site, and two O have formed a bond of 1.50 Å. At a charge of 0 the defect has the localised hole. 70% of its orbital is on one O. The O's 2 bonds to Hf, of 2.02 to 2.10 Å, lengthen by 0.11 Å, and its bond to Sc, of 2.07 Å, lengthens by 0.12 Å.", "At a charge of 0 the defect can capture an electron from the conduction-band bottom, which frees 4.54 eV. The atoms then move, by 2.5 amu^½ Å in mass-weighted distance, and give 1.07 eV to phonons, so the emission peaks at 3.47 eV. Of that relaxation, 0.34 eV is the correction for the cell's size, mostly for the ions' polarisation beyond it. The motion and its forces are only those within the cell. By the forces that set off that motion, the phonons' mean energy is 51 meV, and so the Huang–Rhys factor is 21. That makes the band 0.55 eV wide at half its height in the cold, and 0.63 eV at 300 K. The two states' parabolas cross 2.8 eV up, which is the classical barrier to capture without light. Any error in HSE06's gap passes into these energies. Stiff modes rule the phonons' mean energy, so the Huang–Rhys factor is a lower bound. The electron is taken from its band's edge, though by this method it first traps itself in this crystal, by 0.17 eV, which would lower the zero-phonon line by as much. In our tests of an earlier version of this method in GaN, emission peaks were 0.15 to 0.9 eV too low, or 4 to 26% of its gap.", "Where Sc has a partly filled d or f shell, its levels are less sure, since r²SCAN misplaces such a shell.", "By this method a hole also traps itself in the perfect crystal, by 0.35 eV, so no more than the rest of its depth binds it to the defect.", "O₂ is taken as no richer than at 1000 K and 1 bar, and all else is at 0 K. With the Fermi level less than 2.86 eV below the conduction-band bottom its energy is below zero, so it would form until it had pushed the Fermi level back.", "The charge 0 is stable by only 0.02 eV, which is within this method's error, so it may not be stable at all. HSE06 often makes so wide a gap too narrow, by a few tenths of an eV or, in the widest, by over 2 eV, so levels may lie further from one edge or both than is given, and one just inside the true gap may be missed. The edges' error also passes into the formation energies of charged states, and of those with a shallow or localised carrier.", "The chemical potentials rest on energies at 0 K in r²SCAN, by our DFT code, of the elements, the host and any competing phases, each relaxed within its symmetry and searched for lower magnetic states in small cells. Those phases were picked from lists of known and predicted crystals by earlier calculations and learned potentials' estimates, so one may have been missed. Unmeasured cells that seem to be only the host with a little of the guest weren't counted.", "This Sc has no valence electron left to give once the defect's charge is −1, so at +1 the further holes are on the host's atoms."], "on HSE06": ["Our DFT code then relaxed the perfect cell and six of the defect's structures in HSE06, on the same lattice. The perfect cell's atoms moved by up to 0.02 Å, which gained 0.10 eV, and the defect's structures were given the same moves beforehand. The valence-band top and the gap of 5.45 eV are HSE06's by our DFT code for the crystal's own cell, whose atoms were relaxed likewise, but on a k-mesh and with its symmetry kept. That widened the gap by 0.07 eV.", "At each structure's end our DFT code searched for a lower electronic state, with the net spin free. The atoms were held in that search, so it can miss a state that is lower only once they have moved. For the states that count it found none more than 0.03 eV lower.", "At a charge of +2 the defect was also relaxed from the structure and spin that it has in DD-RSH-CAM, which gave no clearly lower state that it holds tightly.", "With r²SCAN, VASP also relaxed the states that are stable or nearly so in a larger supercell, of 144 atoms whose images lie 12.4 Å apart, and corrected them likewise. That changed their energies by +0.06 eV at +1, 0.00 eV at 0 and +0.01 eV at −1. HSE06 wasn't run in that cell, and its energies at those charges are given the same changes. Any other charge takes the change of the nearest one that was repeated without a trapped carrier. Where its own hole is spread and not trapped, that state takes the change of the one without it.", "As the Fermi level rises through the gap, the defect's charge goes from +2 to +1, then −1. (+2/+1) lies 0.39 eV above the valence-band top and 5.06 eV below the conduction-band bottom. (+1/−1) lies 0.98 eV above the valence-band top and 4.47 eV below the conduction-band bottom. It takes more than one electron at once (negative U), and there the charge 0 lies 0.36 eV higher.", "Counting from the valence-band top, the study from r²SCAN's energies, in HSE06's gap of 5.38 eV on r²SCAN's structure, has (+1/0) at 0.80 eV; (0/−1) at 0.84 eV. That study's energy at a charge of 0 isn't plain r²SCAN's, whose self-interaction tends to spread a carrier. The trapped hole's energy is taken from its orbital, as calculated in the same structure without that carrier.", "At a charge of −1, it has 7 O at 2.06 to 2.33 Å, where Zr had 7 O at 2.04 to 2.27 Å. At a charge of +1, it has 7 O at 2.06 to 2.24 Å, where Zr had 7 O at 2.04 to 2.27 Å, and one O atom has moved 0.9 Å off its site, and two O have formed a bond of 1.46 Å. At a charge of +2, with one unpaired electron and 75% of the atoms' spin on two O, it has 6 O at 2.01 to 2.29 Å, where Zr had 7 O at 2.04 to 2.27 Å (of which 1 O is now 2.45 Å away), and lies 0.3 Å off the site, and one O atom has moved 1.0 Å off its site, and two O have formed a bond of 1.33 Å.", "At a charge of +3 it can rearrange, but the best such structure that was found misses being stable by 0.05 eV where it comes nearest: it has 7 O at 2.03 to 2.23 Å, where Zr had 7 O at 2.04 to 2.27 Å, and lies 0.3 Å off the site, and 2 O atoms have moved 0.9 to 1.2 Å off their sites, and two O have formed a bond of 1.43 Å.", "The defect's own relaxation in HSE06 gained 1.25 eV at +3, 0.36 eV at +2, 0.03 eV at +1, 0.02 eV at 0 and 0.00 eV at −1. With self-interaction taken out, the study in r²SCAN traps a hole 0.84 eV from the valence-band top, at a charge of 0. Methods can differ by half an eV or more on such a carrier, even on one structure.", "The following capture's numbers are only for information, and aren't settled, since one of its two states isn't counted as stable. At a charge of 0 the defect can capture an electron from the conduction-band bottom, which frees 4.83 eV. The atoms then move, by 2.9 amu^½ Å in mass-weighted distance, and give 1.29 eV to phonons, so the emission peaks at 3.54 eV. Of that relaxation, 0.36 eV is the correction for the cell's size, mostly for the ions' polarisation beyond it. The motion and its forces are only those within the cell. By the forces that set off that motion, the phonons' mean energy is 50 meV, and so the Huang–Rhys factor is 26. That makes the band 0.60 eV wide at half its height in the cold, and 0.69 eV at 300 K. The two states' parabolas cross 2.4 eV up, which is the classical barrier to capture without light. Any error in HSE06's gap passes into these energies. This capture is at the level (0/−1), 0.62 eV above the valence-band top and 4.83 eV below the conduction-band bottom. That isn't among the levels above, since the state at a charge of 0 misses being stable by 0.36 eV where it comes nearest. In that state, with one unpaired electron and 77% of the atoms' spin on one O, it has 7 O at 2.05 to 2.35 Å, where Zr had 7 O at 2.04 to 2.27 Å.", "Where Sc has a partly filled d or f shell, its levels are less sure, since its starting structures and spins come from semilocal functionals, and a hybrid too can misplace such a shell.", "HSE06 often makes so wide a gap too narrow, by a few tenths of an eV or, in the widest, by over 2 eV, so levels may lie further from one edge or both than is given, and one just inside the true gap may be missed.", "The search can miss holes that are trapped on separate anions, and the hybrid was given a further start for them only where its notes say so, on one choice of atoms. So a state with several holes may lie lower than any here, by some tenths of an eV or more, which would move or add levels on the valence band's side.", "This Sc has no valence electron left to give once the defect's charge is −1, so at +1 the further holes are on the host's atoms."], "on DD-RSH-CAM": ["Our DFT code then relaxed the perfect cell and six of the defect's structures in DD-RSH-CAM, on the same lattice. The perfect cell's atoms moved by up to 0.06 Å, which gained 0.20 eV, and the defect's structures were given the same moves beforehand. The valence-band top and the gap of 6.53 eV are DD-RSH-CAM's by our DFT code for the crystal's own cell, whose atoms were relaxed likewise, but on a k-mesh and with its symmetry kept. That widened the gap by 0.14 eV. DD-RSH-CAM's share of exact exchange falls from 100% at short range to 21% at long range, which is the inverse of the crystal's electronic permittivity, and is half way between at 0.3 Å. Where a band edge is made of d levels whose shell isn't full, DD-RSH-CAM's gap can be far too wide: by 1 to 3 eV in the monoxides from MnO to NiO (Liu et al., 2020, J. Phys.: Condens. Matter 32, 015502). In our tests it is 0.7 eV too wide in TiO₂, whose shell is empty, and in LiCoO₂, whose cobalt has no moment, it is 6.5 eV where HSE06 gives 4.2.", "At a charge of +3, some of the holes are in a bond between the host's own O atoms. In DD-RSH-CAM the lowest such bond that we found in the perfect crystal, calculated likewise, has its own level (+2/0) 1.29 eV above the valence-band top. The defect's state in DD-RSH-CAM lies 0.92 eV higher than it would with such holes in such bonds far away (by that bond's energy in the first supercell), so they are taken as the host's, and that method counts no charge from +3 up. Whether a charge more positive than +2 is stable isn't known.", "At each structure's end our DFT code searched for a lower electronic state, with the net spin free. The atoms were held in that search, so it can miss a state that is lower only once they have moved. For the states that count it found none more than 0.03 eV lower.", "At a charge of +2 the defect was also relaxed from the structure and spin that it has in HSE06, which gave the state that counts, whose gain on relaxing is from there.", "With r²SCAN, VASP also relaxed the states that are stable or nearly so in a larger supercell, of 144 atoms whose images lie 12.4 Å apart, and corrected them likewise. That changed their energies by +0.06 eV at +1, 0.00 eV at 0 and +0.01 eV at −1. DD-RSH-CAM wasn't run in that cell, and its energies at those charges are given the same changes. Any other charge takes the change of the nearest one that was repeated without a trapped carrier. Where its own hole is spread and not trapped, that state takes the change of the one without it.", "As the Fermi level rises through the gap, the defect's charge seems to go from +3 to +2, then +1, then −1. (+3/+2) isn't settled, and came out 0.65 eV above the valence-band top and 5.88 eV below the conduction-band bottom. (+2/+1) lies 1.08 eV above the valence-band top and 5.45 eV below the conduction-band bottom. (+1/−1) lies 1.69 eV above the valence-band top and 4.84 eV below the conduction-band bottom. It takes more than one electron at once (negative U), and there the charge 0 lies 0.18 eV higher.", "Counting from the valence-band top, the study from r²SCAN's energies, in HSE06's gap of 5.4 eV, has (+1/0) at 0.80 eV; (0/−1) at 0.84 eV. That puts (+1/0) 4.57 eV and (0/−1) 4.54 eV below HSE06's conduction-band bottom. That study's energy at a charge of 0 isn't plain r²SCAN's, whose self-interaction tends to spread a carrier. The trapped hole's energy is taken from its orbital, as calculated in the same structure without that carrier.", "At a charge of −1, it has 7 O at 2.06 to 2.33 Å, where Zr had 7 O at 2.04 to 2.28 Å. At a charge of +1, it has 7 O at 2.06 to 2.25 Å, where Zr had 7 O at 2.04 to 2.28 Å, and one O atom has moved 0.9 Å off its site, and two O have formed a bond of 1.45 Å. At a charge of +2, with one unpaired electron and 85% of the atoms' spin on two O, it has 6 O at 2.00 to 2.30 Å, where Zr had 7 O at 2.04 to 2.28 Å (of which 1 O is now 2.48 Å away), and lies 0.3 Å off the site, and one O atom has moved 1.0 Å off its site, and two O have formed a bond of 1.30 Å. At a charge of +3, it has 7 O at 2.03 to 2.23 Å, where Zr had 7 O at 2.04 to 2.28 Å, and lies 0.3 Å off the site, and one O atom has moved 1.2 Å off its site, and two O have formed a bond of 1.41 Å.", "The defect's own relaxation in DD-RSH-CAM gained 2.13 eV at +3, 0.04 eV at +2, 0.03 eV at +1, 0.04 eV at 0 and 0.00 eV at −1. With self-interaction taken out, the study in r²SCAN traps a hole 0.84 eV from the valence-band top, at a charge of 0. Methods can differ by half an eV or more on such a carrier, even on one structure.", "The following capture's numbers are only for information, and aren't settled, since one of its two states isn't counted as stable. At a charge of 0 the defect can capture an electron from the conduction-band bottom, which frees 5.01 eV. The atoms then move, by 3.2 amu^½ Å in mass-weighted distance, and give 1.48 eV to phonons, so the emission peaks at 3.54 eV. Of that relaxation, 0.37 eV is the correction for the cell's size, mostly for the ions' polarisation beyond it. The motion and its forces are only those within the cell. By the forces that set off that motion, the phonons' mean energy is 50 meV, and so the Huang–Rhys factor is 29. That makes the band 0.64 eV wide at half its height in the cold, and 0.74 eV at 300 K. The two states' parabolas cross 2.1 eV up, which is the classical barrier to capture without light. Any error in DD-RSH-CAM's gap passes into these energies. This capture is at the level (0/−1), 1.51 eV above the valence-band top and 5.01 eV below the conduction-band bottom. That isn't among the levels above, since the state at a charge of 0 misses being stable by 0.18 eV where it comes nearest. In that state, with one unpaired electron and 85% of the atoms' spin on one O, it has 7 O at 2.04 to 2.36 Å, where Zr had 7 O at 2.04 to 2.28 Å.", "Where Sc has a partly filled d or f shell, its levels are less sure, since its starting structures and spins come from semilocal functionals, and a hybrid too can misplace such a shell.", "The search can miss holes that are trapped on separate anions, and the hybrid was given a further start for them only where its notes say so, on one choice of atoms. So a state with several holes may lie lower than any here, by some tenths of an eV or more, which would move or add levels on the valence band's side.", "This Sc has no valence electron left to give once the defect's charge is −1, so at +1 and +3 the further holes are on the host's atoms."]}, "run_times": ["HSE06 single point, with a search for lower states, in our DFT code, 2 runs (72 atoms): 175 to 518 s each on 8 vCPUs (AMD EPYC).", "HSE06 relaxation, with a search for lower states, in our DFT code, 8 runs (72 atoms): 307 to 5,069 s each on 8 vCPUs (AMD EPYC, Intel Xeon).", "HSE06 band edges of the host in our DFT code (12 atoms): 26 s on 16 vCPUs (AMD EPYC).", "HSE06 relaxation of the host's own cell in our DFT code (12 atoms): 180 s on 8 vCPUs (Intel Xeon).", "HSE06 band edges of the host in our DFT code (12 atoms): 40 s on 8 vCPUs (AMD EPYC).", "DD-RSH-CAM single point, with a search for lower states, in our DFT code, 2 runs (72 atoms): 738 to 841 s each on 8 vCPUs (AMD EPYC, Intel Xeon).", "DD-RSH-CAM relaxation, with a search for lower states, in our DFT code, 8 runs (72 atoms): 609 to 7,207 s each on 8 vCPUs (AMD EPYC, Intel Xeon).", "DD-RSH-CAM band edges of the host in our DFT code (12 atoms): 32 s on 16 vCPUs (AMD EPYC).", "DD-RSH-CAM relaxation of the host's own cell in our DFT code (12 atoms): 278 s on 8 vCPUs (Intel Xeon).", "DD-RSH-CAM band edges of the host in our DFT code (12 atoms): 132 s on 8 vCPUs (AMD EPYC).", "HSE06 single point of a reference in our DFT code, 2 runs (2 atoms): 34 to 41 s each on 8 vCPUs (AMD EPYC).", "r²SCAN single point, with a search for lower states, in our DFT code, 4 runs (72 atoms): 38 to 106 s each on 8 vCPUs (AMD EPYC, Intel Xeon).", "r²SCAN single point of a reference in our DFT code, 2 runs (2 atoms): 8 to 11 s each on 8 vCPUs (AMD EPYC)."]}